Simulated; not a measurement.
{"formula": "Mg2GeO4", "space_group": "Fd-3m", "property": "orbital make-up of the electronic states", "method": {"name": "r²SCAN, with Löwdin's projections of the states", "program": "our DFT code", "known_error": "In our tests on 61 crystals, our DFT code and VASP agreed within 0.05 eV on a centre and 1 point on a share nine times in ten, but another choice of orbitals often changes a share by 10 to 60% of itself, and typically moves a centre by 0.1 eV, or by 0.3 for an early metal's d and 0.7 for a metal's p."}, "notes": ["Our DFT code projects the states on free atoms' orbitals, made orthogonal by Löwdin's method, and our own script averages over energy, so counts and shares are approximate.", "A shell's centre is the mean energy of the middle 80% of its filled states, over all its element's atoms, and its marks are the means around their 10% and 90% points. Its count includes its share of the bonds, so a formally empty shell has one too.", "What a shell has below the lowest energy that is counted, as in the 2s bands of N, O and F, is left out, so its count can be short.", "Energies are from the valence-band top, and states are counted down to −12 eV, or −17 for Ge 4s. A shell may have gaps between its marks, so its centre is a mean and needn't be a level. Weight in a distant band can pull a mark far out, and the centre too.", "The shares of the highest filled and the lowest empty state are means over any states that are degenerate with them. Those within 0.3 eV can differ, since a flatter band nearby can outweigh that state.", "The remaining notes are on the crystal's structure and ground state.", "The measured crystal that matches it was made under high pressure, and may be only metastable at normal pressure.", "The gap in r²SCAN is typically 20 to 30% too narrow, by our tests."], "caution": "Some of these results are doubtful; see the notes after them.", "values": {"filled_shells": {"Ge 4s": {"electrons_per_atom": 0.5, "centre_eV": -6.79, "lower_mark_eV": -7.3, "upper_mark_eV": -6.1}, "Ge 4p": {"electrons_per_atom": 1.0, "centre_eV": -3.8, "lower_mark_eV": -4.7, "upper_mark_eV": -2.4}, "O 2p": {"electrons_per_atom": 5.3, "centre_eV": -1.99, "lower_mark_eV": -4.9, "upper_mark_eV": -0.3}}, "shares_within_0.3_eV_of_the_valence_band_top_percent": {"O 2p": 98, "the rest": 1}, "shares_within_0.3_eV_of_the_conduction_band_bottom_percent": {"Ge 4s": 28, "O 2p": 13, "the rest": 59}, "shares_of_the_highest_filled_state_percent": {"O 2p": 98, "the rest": 1}, "shares_of_the_lowest_empty_state_percent": {"Ge 4s": 28, "O 2p": 10, "the rest": 62}}, "structure": {"origin_choice": 2, "cell": {"a": 8.248}, "sites": [["Mg", "16c", 0, 0, 0], ["Ge", "8b", 0.375, 0.375, 0.375], ["O", "32e", 0.2502, 0.2502, 0.2502]], "relaxed_in": "r²SCAN", "starting_structure": "a measured one from the Crystallography Open Database"}, "ground_state": {"method": "r²SCAN", "program": "our DFT code", "energy_above_hull_meV_per_atom": 0, "magnetic_order": "none"}, "notes_on_the_results": {"notes": ["The rest of the states lies in shells that aren't named, such as most elements' outer s, or in no orbital, as between the atoms. At the conduction-band bottom it is so large that the named shells are a poor description. Most metals' empty p shells aren't projected on, so their neighbours' counts and shares take in part of that weight.", "The remaining notes are on the crystal's structure and ground state.", "Learned potentials relaxed some other structures of this formula and put them higher, and DFT didn't calculate them, so one may still be lower."]}, "run_times": {"this_property": ["Our DFT code, r²SCAN single point with density of states (14 atoms, 6×6×6 k-mesh, 12×12×12 k-mesh for the density of states): 14 s on 16 vCPUs (Intel Xeon)."]}}